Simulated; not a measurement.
{"formula": "Ba8RhAs3Cl4", "space_group": "R-3m", "property": "Bader charges", "method": {"name": "r²SCAN+rVV10, with Bader's analysis of the density", "program": "our DFT code", "known_error": "In our tests on over 100 crystals, our DFT code's and VASP's mean charges of an element differed by 0.01 e in the median, and by about 0.3 e at most, in perchlorates, where our DFT code's match a calculation with all the electrons."}, "notes": ["A Bader charge is not an oxidation state: in a salt it's usually smaller, and in an alloy it also counts how the atoms share the space.", "Our own script averages the atoms' charges, and gives any maximum of the density on a bond between two like atoms of a non-metal or metalloid to those atoms.", "The remaining notes are on the crystal's structure and ground state.", "In our tests on compounds of Rh, Ir, Pd, Pt or Au with oxygen or a halogen, the gap in r²SCAN+rVV10 was typically 30 to 50% narrower than HSE06's, which may itself be too wide."], "values": {"mean_charges_e": {"Ba": 1.33, "Rh": -1.61, "As": -1.83, "Cl": -0.88}, "mean_basin_volumes_Å3": {"Ba": 29.9, "Rh": 40.1, "As": 45.0, "Cl": 36.6}}, "structure": {"cell": {"a": 9.305, "c": 22.434}, "sites": [["Ba", "6c", 0, 0, 0.2556], ["Ba", "18h", 0.1621, 0.8379, 0.075], ["Rh", "3a", 0, 0, 0], ["As", "9e", 0.5, 0, 0], ["Cl", "3b", 0, 0, 0.5], ["Cl", "9d", 0.5, 0, 0.5]], "relaxed_in": "r²SCAN+rVV10", "starting_structure": "a calculated one from the Alexandria database"}, "ground_state": {"method": "r²SCAN+rVV10", "program": "our DFT code", "energy_above_hull_meV_per_atom": 0, "magnetic_order": "none"}, "run_times": {"this_property": ["Our DFT code, r²SCAN+rVV10 single point with Bader charges (16 atoms, 4×4×4 k-mesh): 64 s on 4 vCPUs (Intel Xeon)."]}}